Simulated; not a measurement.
{"formula": "Ba3Au2Zn", "space_group": "P4/mmm", "property": "Mössbauer parameters", "of": {"nucleus": "197Au"}, "method": {"name": "r²SCAN", "program": "dft", "known_error": "Those of linear gold(I) were 11 to 38% too small, and those of square-planar gold(III) up to 1.9 mm/s off, most of all where the measured one is near zero."}, "notes": ["Spin–orbit coupling is left out, which can move the gradients at and beside Au. In our tests it moved some heavy elements' by next to nothing, and Bi's in Bi₂Se₃ by over half.", "The line was fitted to shifts from −1.47 to +2.45 mm/s, so one outside that range may be further off."], "structure": {"cell": {"a": 4.01, "c": 12.12}, "sites": [["Ba", "1a", 0, 0, 0], ["Ba", "2g", 0, 0, 0.3276], ["Au", "2h", 0.5, 0.5, 0.1655], ["Zn", "1d", 0.5, 0.5, 0.5]], "relaxed_in": "r²SCAN", "starting_structure": "a guess, made by putting other elements into a structure that a learned potential had relaxed, and scaling its cell"}, "values": {"sites": {"Au": {"isomer_shift_mm_per_s": null, "quadrupole_splitting_mm_per_s": -0.43, "Vzz_1e21_V_per_m2": -4.05, "asymmetry": 0, "Vzz_axis": "along c"}}}, "ground_state": {"method": "r²SCAN", "program": "dft", "energy_above_hull_meV_per_atom": 42, "magnetic_order": "none"}, "notes_on_the_results": {"notes": ["The parameters are for atoms at rest. Velocities are for the γ ray of 77.3 keV. The splitting has the sign of eQVzz, for the ground level's tabulated quadrupole moment Q of +547 mb (Stone, IAEA, INDC(NDS)-0833, 2021).", "At Au the isomer shift comes out as +7.29 mm/s.", "By Löwdin's projections in the DFT code, Au's d orbitals hold 9.73 electrons, and dxy + dx²−y² − (dxz + dyz)/2 − dz² is 0.00, with z along the axis of Vzz. These counts move charge from anions to cations, so they compare only between sites with like neighbours, and to about 0.03 electron. A positive imbalance makes Vzz more positive, but uneven p orbitals, which aren't counted, often outweigh it.", "The isomer shift is against a source in Pt, from the density at the nucleus by a straight line that is fitted to the measured shifts of 12 sites. It misses those by nearly a fifth of their range, so the shift isn't given as a value.", "The remaining notes are on the crystal's structure and ground state.", "Another structure of this formula, one from Alexandria in space group Pnma, lies 26 meV per atom below the crystal."]}, "run_times": {"this_property": ["r²SCAN single point with electric field gradients (6 atoms, 2,000 k-points): 54 s on 4 vCPUs (Intel Xeon).", "r²SCAN single point with electric field gradients on a coarser k-mesh as a check (6 atoms, 968 k-points): 25 s on 4 vCPUs (Intel Xeon).", "r²SCAN single point (6 atoms, 432 k-points): 30 s on 4 vCPUs (Intel Xeon).", "Together these used 7.3 vCPU-minutes."]}}